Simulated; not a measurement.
{"formula": "SrPdIn2", "space_group": "Cmcm", "property": "thermal expansion", "method": {"name": "the quasi-harmonic approximation to first order (Grüneisen's relation), by finite displacements in r²SCAN", "program": "The DFT code for the forces and stresses, with our own scripts for the phonons and their sums", "known_error": "In our test of r²SCAN on 24 metals, mostly elements, the mean coefficient near 300 K was typically 10% from the measured one, and nine in ten were within 27%, while along an axis r²SCAN and PBEsol differed by up to 7 × 10⁻⁶/K in seven metals, and by 17 in a layered one."}, "notes": ["The phonons are frozen waves at 4 special wavevectors, in supercells of up to 16 atoms, with the crystal pulled and pushed by up to 0.8%.", "The modes and the stiffness are kept as at 0 K, so above 300 K a real crystal's coefficient usually rises further than these do.", "The full quasi-harmonic approximation, which lets the crystal soften as it swells, is no surer than the first order. Here the full approximation takes each frequency as a straight line in the strain. In our test on seven cubic crystals, a fifth to a third of its rise over the first-order value came from that simplification.", "In our test, a finer set of wavevectors typically moved the Grüneisen parameter of a group of modes by under 0.1, but by up to 0.4, and its mean frequency by up to 6%.", "The listed modes are at the volume of 0 K, and their Grüneisen parameters are for pressure from all sides. A single mode's is less sure than a group's, above all at a low frequency.", "In a metal the axes are much less sure than their mean.", "Left out are defects, melting and other changes of phase, and any anharmonicity beyond the modes' shift with strain.", "A mean coefficient is over the directions, and at one temperature unless a range is named. The bulk moduli are Reuss's bound. Those at 0 and 300 K are the static lattice's at those temperatures' volumes, so they have only the softening that comes from swelling. The modes are grouped by frequency, and their Grüneisen parameters are weighted by heat capacity. Those, the thermal pressures and any compliances are at the volume of 0 K with zero-point motion, and the mean coefficient is the thermal pressure over three times the modulus there.", "Wavevectors q are in the reciprocal axes of the conventional cell. After ≡ comes the shortest equivalent one."], "caution": "Some of these results are doubtful; see the notes after them.", "values": {"mean_linear_expansion_at_300_K_1e-6_per_K": 18.0, "expansion_by_axis_at_300_K_1e-6_per_K": {"a": 13.4, "b": 24, "c": 16.1}, "thermal_pressure_by_axis_at_300_K_MPa_per_K": {"a": 3.2, "b": 2.4, "c": 2.8}, "compliances_at_0_K_per_TPa": {"S11": 18.5, "S22": 25.4, "S33": 18.2, "S12": -8.63, "S13": -8.91, "S23": -2.94}, "mean_linear_expansion_by_temperature_1e-6_per_K": {"100 K": 15.2, "200 K": 17.5, "300 K": 18.0, "400 K": 18.2, "500 K": 18.3, "700 K": 18.4, "1000 K": null, "1300 K": null}, "mean_linear_expansion_from_300_to_1000_K_1e-6_per_K": null, "fully_quasi_harmonic_expansion_at_300_K_1e-6_per_K": 20, "electrons_part_of_expansion_1e-6_per_K": 0.1, "mean_gruneisen_parameter_at_300_K": 1.54, "mean_frequency_by_third_of_the_modes_cm-1": {"lowest": 65, "middle": 100, "highest": 139}, "gruneisen_parameter_by_third_of_the_modes": {"lowest": 1.6, "middle": 1.6, "highest": 1.5}, "part_of_mean_expansion_by_third_of_the_modes_1e-6_per_K": {"lowest": 6.2, "middle": 6.0, "highest": 5.6}, "thermal_pressure_at_300_K_MPa_per_K": 2.5, "zero_point_swelling_percent_of_volume": 0.39, "volume_at_300_K_Å3_per_atom": 25.14, "density_at_300_K_g_per_cm3": 7.0, "static_bulk_modulus_GPa": 48, "bulk_modulus_at_0_K_GPa": 47, "bulk_modulus_at_300_K_GPa": 44, "heat_capacity_at_constant_pressure_at_300_K_J_per_K_mol_atoms": 25.3, "specific_heat_at_300_K_J_per_g_K": 0.239, "electrons_part_of_heat_capacity_J_per_K_mol_atoms": 0.3, "calculated_wavevectors": [{"at": "q = (1, 0, 0) ≡ (0, 1, 0)", "percent_of_zone": 25.0, "modes_as_cm-1_and_gruneisen_parameter": [[45, 2.3], [51, 2.5], [55, 2.4], [55, -0.1], [57, 0.3], [64, 3.9], [86, 1.3], [89, 1.8], [89, 1.5], [90, 1.7], [93, 2.1], [95, 2.9], [96, 1.0], [110, 1.6], [114, 0.8], [119, 1.8], [121, 1.9], [122, 2.0], [130, 1.1], [140, 1.2], [146, 1.2], [146, 1.5], [148, 1.3], [156, 1.6]]}, {"at": "q = (1, 0, 1/2) ≡ (0, 1, 1/2)", "percent_of_zone": 25.0, "modes_as_cm-1_and_gruneisen_parameter": [[51, 3.4], [51, 3.4], [61, 1.1], [61, 1.1], [62, 1.5], [62, 1.5], [77, 1.9], [77, 1.9], [90, 1.2], [90, 1.2], [98, 1.8], [98, 1.8], [108, 1.7], [108, 1.7], [110, 1.4], [110, 1.4], [123, 1.5], [123, 1.5], [130, 1.8], [130, 1.8], [140, 1.1], [140, 1.1], [160, 1.4], [160, 1.4]]}, {"at": "q = (1/2, 1/2, 0)", "percent_of_zone": 25.0, "modes_as_cm-1_and_gruneisen_parameter": [[44, 2.6], [56, -0.9], [62, 0.7], [67, 1.5], [75, 1.6], [77, 1.6], [81, 2.1], [82, 2.1], [84, 1.2], [86, 1.2], [88, 1.4], [93, 1.5], [106, 1.1], [106, 1.8], [114, 1.7], [115, 2.0], [120, 0.9], [121, 1.6], [134, 2.4], [145, 1.4], [147, 1.0], [149, 1.1], [152, 1.7], [155, 1.5]]}, {"at": "q = (1/2, 1/2, 1/2)", "percent_of_zone": 25.0, "modes_as_cm-1_and_gruneisen_parameter": [[55, 1.3], [55, 1.3], [69, 1.0], [69, 1.0], [72, 1.4], [72, 1.4], [77, 1.5], [77, 1.5], [87, 0.9], [87, 0.9], [93, 1.6], [93, 1.6], [101, 1.4], [101, 1.4], [117, 1.8], [117, 1.8], [127, 1.9], [127, 1.9], [132, 1.2], [132, 1.2], [145, 1.8], [145, 1.8], [158, 1.1], [158, 1.1]]}]}, "structure": {"cell": {"a": 4.53, "b": 11.004, "c": 7.934}, "sites": [["Sr", "4c", 0, 0.0592, 0.25], ["Pd", "4c", 0, 0.78, 0.25], ["In", "8f", 0, 0.3461, 0.0548]], "relaxed_in": "r²SCAN", "starting_structure": "a calculated one from the Materials Project"}, "ground_state": {"method": "r²SCAN", "program": "dft", "energy_above_hull_meV_per_atom": 0, "magnetic_order": "none"}, "notes_on_the_results": {"notes": ["The wavevectors were chosen by the learned potentials PET-OMAD and PET-MAD, which give 15.8 and 21.8 × 10⁻⁶/K for the mean coefficient at 300 K, on structures that the potentials relaxed and DFT didn't. To judge by them, this set may miss the mean coefficient by 0.4 × 10⁻⁶/K, and an axis by 1.6.", "By 1000 K its length along an axis has changed by over 1.7%, beyond which this first-order theory isn't trusted. At face value, and if the crystal stays solid, its mean coefficients in 10⁻⁶/K are 18.6 at 1000 K, 18.7 at 1300 K and an average of 18.4 from 300 to 1000 K, none of which is counted as a result.", "Modes with a negative Grüneisen parameter cancel under 1% of what the rest adds to the mean coefficient.", "In DFT the crystal has no imaginary mode at the wavevectors that were calculated for these numbers, near the volume that zero-point motion gives it. The electrons are smeared by 0.25 eV, which can hide an instability that comes from states near the Fermi level. The crystal is stable throughout the zone in the learned potentials PET-OMAD, PET-MAD and PET-OMat, on structures that the potentials relaxed and DFT didn't.", "A separate calculation of its harmonic spectrum, by frozen waves, found no imaginary mode at its own wavevectors."]}, "run_times": {"this_property": ["The learned potential PET-OMAD, relaxation, and quasi-harmonic phonons in supercells (8-atom unit cell): 2.1 min on 4 vCPUs (AMD EPYC).", "The learned potential PET-MAD, relaxation, and quasi-harmonic phonons in supercells (8-atom unit cell): 68 s on 4 vCPUs (AMD EPYC).", "The learned potential PET-OMat, relaxation, and quasi-harmonic phonons in supercells (8-atom unit cell): 2.1 min on 4 vCPUs (AMD EPYC).", "r²SCAN single point, 24 runs (8 atoms, 480 k-points): 25 to 33 s each on 4 vCPUs (AMD EPYC), summing to 12 min.", "r²SCAN single point, 126 runs (16 atoms): from 11 s (72 k-points) to 44 s (96 k-points) on 16 vCPUs, summing to 52 min.", "Together these used 15 vCPU-hours."]}}